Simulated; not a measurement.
{"formula": "Ca2Cu", "space_group": "Pnma", "property": "optical response and colour of a metal", "method": {"name": "r²SCAN", "program": "dft", "known_error": "In our tests on 21 metals, its reflectance near 633 nm missed the measured one by 4 percentage points in the median, but by 19 to 28 in copper, TiN and AuAl₂, and in an earlier test by 38 in VN."}, "notes": ["The spectrum is that of independent particles, without local fields or spin–orbit coupling. The free electrons' damping isn't calculated, but taken as 0.1 eV. The transitions between bands are smeared by 0.1 eV, and their lifetimes, which would smooth peaks and dips, are left out.", "A reflectance is a flat surface's at normal incidence, and the colour is that of its mirror reflection in daylight. They and ε are means over polarisations. The film is free-standing and has that mean ε, and the sunlight is AM1.5G. The sphere is far smaller than the wavelength, and a value for a range is a mean over photon energy.", "r²SCAN puts the filled d bands of Cu too high, so any transitions from them begin too low, in a true metal by some tenths of an eV.", "The lowest plasmon is taken as the first energy at which ε₁ rises through zero with an ε₂ under 2, or under 5 if that zero is sharp. The strongest peak of energy loss can lie far higher. Over 8 eV ε₁ often grazes zero, so the plasmon can be many eV wide, and another zero could have counted. Its energy hasn't been tested against measurement.", "The remaining notes are on the crystal's structure and ground state.", "A crystal with this formula and space group has been made, but this one began from another, predicted structure, and needn't have the same arrangement of atoms."], "caution": "The crystal's structure or ground state is in some doubt; see the notes after the results.", "structure": {"cell": {"a": 7.92, "b": 4.539, "c": 9.414}, "sites": [["Ca", "4c", 0.0218, 0.25, 0.1691], ["Ca", "4c", 0.1491, 0.25, 0.568], ["Cu", "4c", 0.2604, 0.25, 0.876]], "relaxed_in": "r²SCAN", "starting_structure": "a calculated one from the Alexandria database"}, "values": {"unscreened_plasma_energy_of_free_electrons_eV": 3.17, "least_unscreened_plasma_energy_over_polarisations_eV": 2.83, "polarisation_of_plasmon_and_onset": "along b", "lowest_plasmon_eV": 10.03, "interband_onset_eV": null, "reflectance_percent": {"450 nm": 53, "550 nm": 72, "633 nm": 74, "650 nm": 74}, "permittivity_at_633_nm": {"ε1": -12, "ε2": 8.3}, "interband_ε2": {"0.5 eV": 76, "0.75 eV": 43, "1 eV": 34, "1.25 eV": 26, "1.5 eV": 18, "2 eV": 7.5, "3 eV": 3.7, "5 eV": 2.9}, "plasmonic_quality_−ε1/ε2_at_633_nm": 1.4, "colour_CIELAB": {"L*": 88, "a*": -5, "b*": 14, "C*": 15}, "sunlight_absorbed_by_an_opaque_piece_percent": 31, "daylight_through_a_10_nm_film_percent": 50, "width_of_hyperbolic_range_eV": 0.0, "absorption_of_a_small_sphere_in_water_um2_per_um3": {"400 to 700 nm": 49, "700 to 1350 nm": 5.1}, "mean_interband_ε2_from_800_to_2500_nm": 36}, "ground_state": {"method": "r²SCAN", "program": "dft", "energy_above_hull_meV_per_atom": 70, "magnetic_order": "none"}, "notes_on_the_results": {"notes": ["The free electrons' plasma energy is 3.17 eV (2.8 along a, 3.4 along b and 3.2 along c). The plasmon is given for light polarised along b, where the crystal conducts best. That polarisation's ε₁ first rises through zero at 3.94 eV, but with an ε₂ of 3.0 that is too damped to count as a plasmon. With such a loss a zero counts only if its width is under a fifth of its energy, and this one's width is 1.25 eV. The lowest zero that is sharp, or has little loss, is the plasmon at 10.03 eV.", "Up to 8 eV, the mean ε₂ of the transitions between bands has a local peak of 4.2 at 4.3 eV. For light polarised along b, the ε₂ of the transitions between bands is already over 1 at 0.3 eV, the lowest energy that is looked at, so no onset is given. A clear window, in which it stays under 1 just above the plasmon, is looked for only where the plasmon lies under 5 eV.", "Between 0.5 and 5 eV, a small sphere of it in water absorbs with its most prominent peak at 2.68 eV, where its cross-section for each volume is 93 μm² per μm³ and ε is −3.4 + 2.7i for the polarisation that absorbs most. The sphere's plasmon needs ε₁ near −3.5 and a small ε₂.", "From 3.95 eV to 4.30 eV, ε₁ is negative for one polarisation and positive for another, and that is the widest of several such stretches. But to count as hyperbolic it has to be larger in size than ε₂ in both, and no such range is 0.05 eV wide. Within that stretch it comes nearest at 4.10 eV, where ε is −0.66 + 3.2i along a, 0.74 + 3.6i along b and −0.36 + 3.4i along c.", "The remaining notes are on the crystal's structure and ground state.", "The crystal lies 70 meV per atom above another structure of this formula, one from the Materials Project in space group Pnma too but with its atoms arranged differently."]}, "run_times": {"this_property": ["r²SCAN single point with independent-particle optics (12 atoms, 168 k-points, 84-point k-mesh for the optics, 212 bands, k·p interpolation between the k-points): 4.7 min on 4 vCPUs (Intel Xeon)."]}}